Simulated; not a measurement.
{"formula": "MnSc2Se4", "space_group": "Fd-3m", "property": "pair of antisites", "of": {"defect": "Mn and Sc on each other's sites", "charge": 0}, "method": {"name": "r²SCAN supercell, relaxed in a fixed cell", "program": "dft", "known_error": "It wasn't checked against measurement; in our tests larger cells changed it by up to 0.52 eV, and may change it by more where the two atoms aren't neighbours or leave their sites."}, "notes": ["Two nearby atoms of unlike elements, from among Mn and Sc, were exchanged in an antiferromagnetic supercell of 84 atoms that repeats every 11.1 Å, and all atoms were relaxed in the fixed cell.", "Only the neutral defect was calculated, though in a crystal with a gap a charged one may cost less.", "The remaining notes are on the crystal's structure and ground state.", "r²SCAN can choose the wrong magnetic order, or give one to a crystal that really has none."], "caution": "The crystal's structure or ground state is in some doubt; see the notes after the results.", "values": {"energy_to_exchange_two_nearby_atoms_eV": 1.06}, "structure": {"origin_choice": 2, "cell": {"a": 11.119}, "sites": [["Mn", "8a", 0.125, 0.125, 0.125], ["Sc", "16d", 0.5, 0.5, 0.5], ["Se", "32e", 0.2564, 0.2564, 0.2564]], "relaxed_in": "r²SCAN", "starting_structure": "a calculated one from the Materials Project"}, "ground_state": {"method": "r²SCAN", "program": "dft", "energy_above_hull_meV_per_atom": 0, "magnetic_order": "antiferromagnetic"}, "notes_on_the_results": {"notes": ["The cheapest pair is Mn–Sc (4.61 Å), whose exchange takes 1.06 eV.", "The mean distance to the atoms that were nearest to each site goes from 2.53 to 2.56 Å with Sc on Mn's site (4 Se) and from 2.71 to 2.71 Å with Mn on Sc's site (6 Se).", "The exchanged atoms' moments: Mn +4.4 μB, against +4.3 on its own site. Each is counted in a sphere whose size follows the atom's shortest bond, so part of a change can come from that. The crystal's gap in r²SCAN is 1.29 eV, and the swap leaves no level deep in it, and no free electrons or holes. Its filled levels lie up to about 0.2 eV above the valence band.", "A learned potential (PET-OMat) gave DFT its first guesses, and found no other low minimum by pushing the atoms around this pair, leaving aside any in which it goes back. Also relaxed: another Mn–Sc (4.61 Å), 0.03 eV higher.", "The remaining notes are on the crystal's structure and ground state.", "Without a U, the gap in r²SCAN of a compound with moments on an open d shell can be several times too narrow."]}, "run_times": {"this_property": ["The learned potential PET-OMat, relaxations of a supercell with an antisite pair (84 atoms, 2 defect positions): 41 s on 16 vCPUs (AMD EPYC).", "r²SCAN relaxation in a fixed cell, 3 runs (84 atoms, 4 k-points, spin-polarised): from 77 s (4 steps) to 1.9 min (5 steps) on 16 vCPUs (AMD EPYC), summing to 5.0 min.", "r²SCAN single point, 9 runs (spin-polarised): from 31 s (28 atoms, 36 k-points) to 2.9 min (84 atoms, 12 k-points) on 16 vCPUs, summing to 13 min.", "r²SCAN single point (28 atoms, 12 k-points, spin-polarised): 37 s on 4 vCPUs (AMD EPYC).", "Together these used 4.9 vCPU-hours.", "Its runs, timed or not, include those on the perfect crystal."]}}